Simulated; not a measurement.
{"formula": "MnAsO4", "space_group": "Cc", "property": "refractive index and optical absorption", "method": {"name": "r²SCAN+U by independent particles, moved to HSE06's gap, without excitons, local fields, phonons or spin–orbit coupling", "program": "dft", "known_error": "We have no test on magnets, and in our tests on 54 other crystals with direct gaps over 1.2 eV, it missed the refractive index measured below the gap by 3% on average."}, "notes": ["In a magnet one shift for all transitions is crude, and those within an ion's own shell, which colour many such crystals, are missing.", "The onsets share the error of HSE06's gap. In our tests on 44 magnetic insulators of 3d metals, HSE06 missed the measured gap, mostly an edge of absorption, by 0.7 eV on average, and was usually too wide.", "Coordinates of k are in the reciprocal axes of the conventional cell.", "The remaining notes are on the crystal's structure and ground state.", "In our tests on oxides, the gap in r²SCAN with a U missed measured ones by 0.5 eV on average, and was about as often too wide as too narrow.", "r²SCAN+U can choose the wrong magnetic order, or give one to a crystal that really has none."], "values": {"refractive_index_at_long_wavelengths": 2.09, "electronic_permittivity": 4.35, "refractive_index_at_589_nm": 2.19, "refractive_index_at_589_nm_by_polarisation": {"nearly perpendicular to the ab plane": 2.05, "along b": 2.08, "at 6° from a": 2.42}, "birefringence_at_long_wavelengths": 0.311, "birefringence_at_589_nm": 0.367, "abbe_number": 11, "onset_of_direct_absorption_at_1_per_μm_eV": 2.92, "onset_above_band_gap_eV": 0.07, "onset_of_direct_absorption_at_10_per_μm_eV": 3.11, "direct_absorption_at_589_nm_per_μm": 0, "efficiency_of_an_ideal_solar_cell_0.5_μm_thick_by_direct_absorption_percent": 5.4}, "structure": {"cell": {"a": 5.625, "b": 10.005, "c": 5.531, "beta": 119.83}, "sites": [["Mn", "4a", 0, 0.1232, 0], ["As", "4a", 0.0616, 0.3552, 0.583], ["O", "4a", 0.1459, 0.2948, 0.3396], ["O", "4a", 0.1754, 0.2274, 0.8325], ["O", "4a", 0.3534, 0.458, 0.7132], ["O", "4a", 0.3611, 0.0488, 0.1658]], "relaxed_in": "r²SCAN+U (U = 1.7 eV on Mn)", "starting_structure": "a calculated one from the Alexandria database"}, "ground_state": {"method": "r²SCAN+U", "program": "dft", "energy_above_hull_meV_per_atom": 72, "magnetic_order": "ferromagnetic", "kind_of_order_is_decided_in_this_method": false}, "notes_on_the_results": {"notes": ["Every transition is moved up by 1.34 eV, which makes the least direct gap 2.92 eV, as in HSE06. The band gap in HSE06 is 2.84 eV, and without a phonon or the flip of a spin nothing is absorbed between the two.", "The transition across r²SCAN+U's least direct gap, at a point near k = (0.44, 1, −0.2), is weak: its Kane energy 2|p|²/m is 0.36 eV, as a mean over polarisations. No transition at that point up to 3.0 eV higher has a mean Kane energy of 1 eV.", "The polarisations' onsets lie close together: their spread, from where one reaches 1 per μm to where all do, is 0.06 eV.", "Up to 10 eV, the mean ε₂, smoothed by 0.1 eV, has peaks of 2.2 at 3.3 eV and 4.4 at 6.9 eV.", "Sunlight (AM1.5G) offers 2.8 mA/cm² above the band gap of 2.84 eV, of which a film 500 nm thick on a mirror, with no reflection at its front, absorbs 2.3 by direct transitions. With only the radiative loss of a perfect absorber with that gap, a film's efficiency would be 5.4%.", "The remaining notes are on the crystal's structure and ground state.", "The crystal's relaxation began in space group I4_1md with 12 atoms in the primitive cell, and didn't keep that symmetry.", "The crystal lies 72 meV per atom above another structure of this formula, a measured one (COD 4344916) in space group P2_1/c.", "The gap depends on the magnetic order: on the k-points of the final runs in r²SCAN+U, an order with opposed spins at +4.3 meV per Mn has a gap about 0.4 eV wider than the given order's."]}, "run_times": {"this_property": ["HSE06 single point with band energies (12 atoms, 63 k-points, bands at 7 k-points, spin-polarised): 61 s on 16 vCPUs (Intel Xeon).", "r²SCAN+U single point with independent-particle optics (12 atoms, 288 k-points, 144-point k-mesh for the optics, 100 bands, k·p interpolation between the k-points, spin-polarised): 61 s on 16 vCPUs (Intel Xeon).", "r²SCAN+U single point with independent-particle optics (12 atoms, 288 k-points, 1 k-point for the optics, 27 empty bands, spin-polarised): 58 s on 16 vCPUs (Intel Xeon).", "Together these used 48 vCPU-minutes."]}}